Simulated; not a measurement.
{"formula": "Cd2Sn2AsP3", "space_group": "C2", "property": "large polarons", "method": {"name": "r²SCAN+rVV10, by Fröhlich's model and Feynman's solution of it, from the band masses, the Born charges and the vibrations at Γ, with the response to a field in r²SCAN", "program": "dft", "known_error": "In our tests on six simple semiconductors and halides, the electrons' coupling lay within 20% of the value that follows from measurements in five (listed by Devreese, arXiv:cond-mat/0004497) and was half of it in CuCl (whose measured phonon we took from memory), and holes, edges of d or f bands and compounds of Pb, Bi or Po weren't tested."}, "notes": ["Spin–orbit coupling is left out. Where an edge is made of the levels of Sn or As, other than s levels, it can change that carrier's mass severalfold, and the other values change with the mass.", "Masses are in electron masses, at the polar phonons' energy from each band edge, and α is the Fröhlich coupling. The model leaves out short-range forces, which can trap a carrier whatever its α."], "caution": "Some of these results are doubtful; see the notes after them.", "values": {"electron_frohlich_coupling": 0.079, "electron_polaron_binding_meV": 2.8, "electron_polaron_mass_m_e": 0.06, "hole_frohlich_coupling": 0.172, "hole_polaron_binding_meV": 6.1, "hole_polaron_mass_m_e": 0.28, "mean_longitudinal_polar_phonon_meV": 36}, "structure": {"cell": {"a": 13.078, "b": 5.941, "c": 5.977, "beta": 116.98}, "sites": [["Cd", "4c", 0.1296, 0, 0.87], ["Sn", "4c", 0.1257, 0.5111, 0.3787], ["As", "2a", 0, 0.2562, 0], ["P", "2b", 0, 0.7509, 0.5], ["P", "4c", 0.2504, 0.2594, 0.7409]], "relaxed_in": "r²SCAN+rVV10", "starting_structure": "a calculated one from the Open Quantum Materials Database"}, "ground_state": {"method": "r²SCAN+rVV10", "program": "dft", "energy_above_hull_meV_per_atom": 2, "magnetic_order": "none"}, "notes_on_the_results": {"notes": ["ε∞ is 11.37 and ε₀ is 14.1, and 1/ε∞ − 1/ε₀, as a mean over directions, is 0.0169. The longitudinal polar modes that screen most lie between 25 and 43 meV.", "Electrons, at Γ: the conductivity mass is 0.060, and α uses ⟨√m⟩² = 0.057. Summed over the polar modes, α is 0.08, and with a mean phonon of 36 meV the length √(ħ/2mω) is 43.5 Å. The polaron is bound by 2.8 meV, and its mass is 0.060.", "Holes, at Γ: the conductivity mass is 0.27, and α uses ⟨√m⟩² = 0.26. Summed over the polar modes, α is 0.17, and with a mean phonon of 36 meV the length √(ħ/2mω) is 20.2 Å. The polaron is bound by 6.1 meV, and its mass is 0.28. With the band's anisotropy, the coupling adds to the polaron's mass, to first order, as α = 0.21 would in a round band. By direction and band, the masses run from about 0.051 to 0.45 or more, so one mass stands for them only roughly.", "Each band within 0.12 eV of an edge is calculated out to 0.4 Å⁻¹ from it, and interpolated smoothly between the calculated directions. The conductivity mass is from the carriers' mean squared speed in those bands, by Boltzmann's weights. Their kT is set to two fifths of the phonons' energy, so that a parabolic band's current would be carried at that energy.", "For the coupling and the range of masses, a band is taken as a parabola in each direction, which understates α and the polaron's mass where it flattens further out. Where it doesn't reach the phonons' energy, the parabola is fitted where it comes nearest to that, and is rough. In the coupling, a split-off band counts by its Boltzmann factor at 300 K, or is left out if it's over 0.04 eV away and flat in some direction. A polaron's mass is the conductivity mass times the factor that Feynman's whole solution gives for the ellipsoid that best fits its band.", "With so narrow a calculated gap, ε∞ and a light band's mass can be far off, and the polarons' values with them.", "The remaining notes are on the crystal's structure and ground state.", "At its size, the gap in r²SCAN+rVV10 is typically 20 to 40% too narrow, by our tests, and can be under half the real one."]}, "run_times": {"this_property": ["r²SCAN+rVV10 finite-difference Γ-point phonons with their ground state (8 atoms, 200 k-points): 8.7 min on 16 vCPUs (Intel Xeon).", "r²SCAN DFPT permittivity and Born charges with their ground state (8 atoms, 200 k-points, 5,280-point k-mesh for the field's response in a reduced basis): 56 min on 32 vCPUs (Intel Xeon).", "r²SCAN+rVV10 single point with band energies (8 atoms, 128 k-points, bands at 105 k-points): 17 s on 16 vCPUs (AMD EPYC).", "Together these used 32 vCPU-hours."]}}